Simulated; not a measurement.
{"capacitor": "A film of wurtzite AlN (0001), 8 cation planes thick, at the polar bulk's lattice, between NiAl(110) electrodes", "model": "It's a periodic stack at 0 K, which starts as one domain with abrupt, coherent interfaces, though the search may move their outermost anions. One slab of the electrode joins the film's top to the next image's bottom, which shorts the capacitor. The cell's area is 41.6 Å², each plane has 5 of the film's cations, and the electrodes are strained onto it. Unless a change is named, the film starts stoichiometric, in whole bilayers. Polarisation is counted from the flat, layered form's, so it points to the metal-polar face.", "method": "Plane-wave PAW DFT in VASP 6.6.1 at 520 eV, with 4 irreducible k-points, Gaussian smearing of 0.15 eV and no spin. For each face the learned potential PET-MAD proposed structures, from a basin-hopping search of the registry and the outermost atoms' places, at one orientation of the electrode. Where it found several low ones, they were ranked by three DFT steps each, in a film of 6 cation planes whose middle was held as in the bulk. The whole stack's atoms and its third cell vector were then relaxed in r²SCAN+rVV10, with PET-MAD proposing the steps. Every other method is a single point on that structure. A barrier is the distance from the Fermi level to the film's band edge, extrapolated to its outermost cations along the straight line of the electrostatic potential at its middle's atoms, whose slope is the field. In a polar (001) fluorite that line is fitted with a tail from each face, which falls to 31% a plane, so its field is the one that the middle would have without the faces' distortions. r²SCAN+rVV10's edges are those of a crystal that repeats the film's middle, on a Γ-centred mesh and without spin–orbit coupling. Each other method's edges are those, moved by its difference from r²SCAN+rVV10 in the bulk. r²SCAN+rVV10, PBEsol, LDA and RPBE, whose gaps are too small, are each self-consistent in the whole stack. The values with HSE06's edges keep r²SCAN+rVV10's potential and Fermi level in the stack. The polarisation is the Berry phase of the crystal that repeats the middle, and the displacement field adds the electrons' response to the film's field, by PBEsol's optical permittivity. A layer's offset is null where it lacks a fifth or more of the bulk's anions. A contact is a pair within 1.2 times the sum of its covalent radii, and isn't a bond where anions lie between two metals.", "known_errors": "These ideal interfaces miss our marks against measured ones, which are rough, oxidised and full of defects. Our 52 barriers with HSE06's edges are a mean of 0.6 eV (28%) off, counting three that we couldn't calculate as wholly wrong, and their changes between electrodes 0.47 eV (94%), with 71% of signs right. In GaN the Fermi level always came out too near the valence band, by up to 1.2 eV. In our own tests, HSE06 in the whole stack differed from its edges alone by a mean of 0.15 eV, and by up to 0.7 (25%). An electrode twice as thick moved two stacks' barriers by up to 0.07 eV (3%), and Quantum ESPRESSO matched VASP's PBEsol barriers to a mean of 0.01 eV (under 1%). The barriers' changes on switching also miss our mark. Eight are a mean of 0.7 eV (130%) from measured ones, which is worse than guessing no change. SrRuO₃'s screening length on BaTiO₃ is 2.1 and 3.4 times two measured ones. An electrode twice as thick moved two stacks' changes by 0.05 eV (14 and 10%). Faces of nearly the same energy can have very different barriers, and the search can miss a lower one. Between HfO₂, Hf₀.₅Zr₀.₅O₂ and ZrO₂ on one electrode, beyond the usual shift between those films, 30% of the barriers differed by over 0.25 eV (14% of their mean), and the worst by 2.5 eV, which can reverse the change on switching. So such a difference may come from the face that was found, and not from the film or electrode.", "numerical_checks": "The relaxation took 4 DFT points, and left a largest force of 0.020 eV/Å. A single point with spin ended with no moment over 0.05 µB. A finer k-mesh moves PBEsol's barriers by up to 0.017 eV (0.4% of its gap), and the voltage across the film from 0.406 to 0.407 V (by 0%).", "doubts": ["The electrode is strained by up to 6.0%."], "the_film's_bulk": {"lattice": "stress-free", "atoms_in_its_cell": 4, "that_cell's_r²SCAN+rVV10_edges_A": [3.101, 3.101, 4.968], "angles_deg": [90.0, 90.0, 120.0], "gaps_eV": {"r²SCAN+rVV10": 4.93, "PBEsol": 4.22, "LDA": 4.32, "RPBE": 4.34, "TASK": 6.01, "HSE06": 5.67}, "the_polar_phase's_r²SCAN+rVV10_polarisation_across_the_film_uC_per_cm2": 135.2, "its_PBEsol_optical_permittivity": 4.7}, "the_electrodes": {"crystal": "CsCl-type NiAl", "face": "NiAl(110)", "r²SCAN+rVV10_bulk_a_b_c_A": [2.857, 2.857, 2.857], "principal_strains_to_fit_the_film_percent": [-4.1, -6.0], "atomic_planes": 5, "atoms_in_its_first_plane": {"Al": 4, "Ni": 4}}, "on_switching": {"about": "The downward state is the upward one inverted. Each polarity has its own lowest interfaces, so these include any change in their bonding or registry, which a real electrode may not follow. The effective screening length is ε₀ times the barrier's change over the displacement field's, and is negative where that bonding outweighs the imperfect screening.", "either_electrode": {"electron_barrier_with_the_polarisation_pointing_away_less_towards_it_eV": {"r²SCAN+rVV10": -0.48, "PBEsol": -0.41, "LDA": -0.39, "RPBE": -0.45, "the_methods_agree_in_sign": "yes", "PBEsol_on_a_finer_k-mesh": -0.41}, "r²SCAN+rVV10_effective_screening_length_A": -0.015}}, "polarised_upwards": {"outcome": "It stays polar, with 101% of the bulk's polarisation across its middle.", "between_the_outermost_cation_planes_A": 17.44, "barriers_at_the_bottom_and_top_eV": {"HSE06's edges on r²SCAN+rVV10's line-up": {"for_electrons": [2.4, 2.88], "for_holes": [3.29, 2.81]}, "r²SCAN+rVV10": {"for_electrons": [2.31, 2.78], "for_holes": [2.64, 2.16]}, "PBEsol": {"for_electrons": [1.89, 2.29], "for_holes": [2.35, 1.94]}, "LDA": {"for_electrons": [1.98, 2.37], "for_holes": [2.35, 1.96]}, "RPBE": {"for_electrons": [1.95, 2.39], "for_holes": [2.41, 1.96]}, "PBEsol_on_a_finer_k-mesh": {"for_electrons": [1.9, 2.31], "for_holes": [2.34, 1.93]}}, "upward_field_in_the_film_MV_per_cm": {"r²SCAN+rVV10": 2.7, "PBEsol": 2.3, "LDA": 2.2, "RPBE": 2.6}, "r²SCAN+rVV10_in_the_middle": {"upward_polarisation_of_its_structure_at_no_field_uC_per_cm2": 136.4, "upward_displacement_field_uC_per_cm2": 137.6, "strain_across_the_film_percent": 0.1}, "r²SCAN+rVV10_cation_planes_from_the_bottom": {"height_A": [0.0, 2.49, 4.97, 7.46, 9.94, 12.43, 14.92, 17.44], "cations'_offset_above_their_layer's_anions_A": [0.58, 0.59, 0.59, 0.59, 0.59, 0.59, 0.6, 0.63], "that_offset_in_the_bulk_A": [0.59, 0.59, 0.59, 0.59, 0.59, 0.59, 0.59, 0.59], "states_at_the_Fermi_level_per_eV_and_cation": [0.0051, 0.00053, 5.6e-05, 8.8e-06, 4.3e-05, 0.00023, 0.0024, 0.02], "cations'_mean_Bader_charge_e": [2.39, 2.4, 2.4, 2.4, 2.4, 2.4, 2.39, 2.27]}, "r²SCAN+rVV10_interfaces": {"bottom": {"outermost_cations_to_the_electrode's_first_plane_A": 2.62, "that_plane's_buckling_A": 0.54, "outermost_non-metals'_heights_beyond_those_cations_A": {"N": [0.53, 0.53, 0.58, 0.63, 0.63]}, "contacts_from_the_film_to_the_electrode": [{"pair": "N–Al", "per_nm2": 9.6, "shortest_and_mean_A": [1.95, 2.01]}, {"pair": "N–Ni", "per_nm2": 2.4, "shortest_and_mean_A": [2.2, 2.2]}, {"pair": "Al–Al", "per_nm2": 4.8, "shortest_and_mean_A": [2.83, 2.83]}, {"pair": "Al–Ni", "per_nm2": 7.2, "shortest_and_mean_A": [2.89, 2.9]}], "Bader_charge_of_the_electrode's_nearer_half_e_per_nm2": 5.96, "outermost_non-metals'_mean_Bader_charges_e": {"N": -2.3}, "search": "PET-MAD relaxed 192 structures, and DFT tried 4. In J/m² over the chosen one they had 0.00, 0.02, 0.24, 0.20 in r²SCAN+rVV10, roughly, and 0.00, 0.00, 0.15, 0.18 on PET-MAD."}, "top": {"outermost_cations_to_the_electrode's_first_plane_A": 2.45, "that_plane's_buckling_A": 0.4, "outermost_non-metals'_heights_beyond_those_cations_A": {"N": [-0.68, -0.63, -0.63, -0.61, -0.6]}, "contacts_from_the_film_to_the_electrode": [{"pair": "Al–Ni", "per_nm2": 12.0, "shortest_and_mean_A": [2.45, 2.56]}, {"pair": "Al–Al", "per_nm2": 4.8, "shortest_and_mean_A": [2.89, 2.9]}], "Bader_charge_of_the_electrode's_nearer_half_e_per_nm2": -5.67, "outermost_non-metals'_mean_Bader_charges_e": {"N": -2.4}, "search": "Of 192 structures relaxed on PET-MAD, no other was distinct and low enough to try in DFT."}}, "r²SCAN+rVV10_structure": {"formula": "N40Al60Ni20", "cell_A": [[0.0, 5.371, 0.0], [-7.752, 2.685, 0.0], [1.56, 0.931, 30.939]], "only_these_atoms_are_printed": "those from 0.7 Å inside the outermost cations' planes to 3.7 Å outside", "atoms_x_y_z_A": "Ni -1.52 2.52 -2.94; Ni -5.40 2.65 -2.85; Ni -5.39 5.35 -2.85; Ni -1.52 5.49 -2.65; Al -7.44 6.60 -2.44; Al -3.36 3.91 -2.44; Al -7.23 3.96 -2.40; Al -3.56 1.28 -2.40; N -6.28 3.58 -0.63; N -4.56 6.27 -0.63; N -1.55 0.86 -0.58; N -3.14 3.60 -0.53; N -7.70 6.29 -0.53; Al -1.54 2.68 -0.06; Al -4.70 2.70 -0.04; Al -6.14 5.38 -0.03; Al -0.03 5.36 0.06; Al -3.06 5.36 0.07; N -7.75 8.03 16.76; N -4.67 2.68 16.81; N -3.07 5.36 16.81; N -6.18 5.38 16.84; N -1.56 2.69 16.84; Al -6.23 3.57 17.40; Al -1.51 0.89 17.40; Al -4.61 6.27 17.46; Al -3.13 3.58 17.47; Al -7.74 6.26 17.50; Ni -7.72 3.56 19.58; Ni -3.87 6.25 19.88; Ni -3.82 3.56 19.89; Al -5.79 4.89 19.94; Al -1.90 2.21 19.94; Ni -7.72 6.25 19.95; Al -5.79 2.22 19.97; Al -1.90 4.91 19.98"}}, "run_times": ["r²SCAN+rVV10 relaxation of the film's bulk crystal in VASP (4 atoms): 126 s on 32 vCPUs (AMD EPYC).", "r²SCAN+rVV10, PBEsol, LDA, RPBE, TASK band edges of the film's bulk crystal in VASP (4 atoms): 22 s on 32 vCPUs (AMD EPYC).", "HSE06 band edges of the film's bulk crystal in VASP (4 atoms): 49 s on 32 vCPUs (AMD EPYC).", "r²SCAN+rVV10 Berry phases and PBEsol optical permittivity of the film's bulk crystal in VASP (4 atoms): 206 s on 32 vCPUs (Intel Xeon).", "r²SCAN+rVV10 relaxation of an electrode's bulk crystal in VASP (2 atoms): 205 s on 16 vCPUs (AMD EPYC).", "search for an interface's structure with the learned potential PET-MAD, 2 runs (80 atoms): 226 to 299 s each on 32 vCPUs (AMD EPYC, Intel Xeon).", "first relaxation of a capacitor with the learned potential PET-MAD, 5 runs (100 to 120 atoms): 14 to 30 s each on 8 vCPUs (AMD EPYC, Intel Xeon).", "r²SCAN+rVV10 relaxation of a capacitor in VASP, with steps from PET-MAD, 5 runs (100 to 120 atoms): 706 to 1,279 s each on 32 vCPUs (AMD EPYC, Intel Xeon).", "r²SCAN+rVV10 single point of a capacitor in VASP, with Bader charges by critic2 (120 atoms): 478 s on 32 vCPUs (AMD EPYC).", "PBEsol, LDA, RPBE single points of a capacitor in VASP (120 atoms): 487 s on 32 vCPUs (AMD EPYC).", "PBEsol single point of a capacitor in VASP (120 atoms): 610 s on 32 vCPUs (AMD EPYC).", "r²SCAN+rVV10 single point of a capacitor with spin in VASP (120 atoms): 1,048 s on 32 vCPUs (AMD EPYC).", "single points of a capacitor in VASP, with no result: 623 s on 32 vCPUs (AMD EPYC).", "r²SCAN+rVV10 band edges and Berry phase of a crystal that repeats the film's middle in VASP (4 atoms): 54 s on 32 vCPUs (AMD EPYC)."]}